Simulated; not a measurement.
{"material": "ScCu₂Ga on c-BN(110)", "family": "contacts to nitride semiconductors", "design": {"semiconductor": "c-BN", "face": "(110)", "contact": "ScCu2Ga"}, "name": "ScCu₂Ga on c-BN(110)", "semiconductor": "c-BN", "semiconductor_face": "(110)", "contact": "ScCu2Ga", "contact_structure": "relaxed from COD 1524876", "contact_space_group": "Fm-3m", "spin": "none, so any magnetic order is left out", "terminating_element": null, "segregated_element": null, "method": "Periodic cells of alternating semiconductor and contact, each with two interfaces and its own orientation of the contact, which takes the strain. The learned potential PET-MAD chose each cell's endings and arrangement. Our DFT code then relaxed all but the semiconductor's middle in r²SCAN (PAW, 480 eV). A barrier joins r²SCAN's Fermi level to the bulk's HSE06 band edges through the electrostatic potential in that middle, with spin–orbit coupling in the valence edge. It and the interface energy are means of the cell's two interfaces. The interface energy is against the bulk semiconductor and the strained contact, whose strain energy is the learned potential's, at the chemical potentials given, which are in the middle of any range that is left free, and against the pure element for any added atoms. That with no reservoir has each cell at the potentials that favour it least, of those that the two crystals allow. A relaxation has settled once its forces are under 0.12 eV/Å and the next step promises under 0.03 eV, or once they are under 0.35 eV/Å and two steps have gained under 0.03 eV.", "check_against_measurements": {"summary": "This method failed its comparison with measurements on such contacts. Against published electron barriers of 13 contacts on GaN and AlN, it was 1.16 eV off (root mean square), though studies of n-type and p-type layers differ by more than that among themselves. Within one study, the difference between two contacts was 1.00 eV off, which is worse than the 0.42 eV of predicting none. AlGaN₂, BN, most compounds and interface energies are unchecked. That comparison came before the search was made to favour stoichiometric faces, and a rerun of most of its cases was still worse than predicting none. The calculated gaps of GaN and AlN are 3.15 and 5.61 eV, against a measured 3.43 (Liu et al., MRS Proceedings) and 6.02 (Physical Review B 82, 075208, 2010). So these values are this method's, and aren't known to be a real contact's.", "properties": {}}, "notes": ["with one cell, the barrier is that of the arrangement found, and another search could give a different one", "every interface is clean and at 0 K; the search lets the outer 3 to 4 Å of each crystal mix, which for a reactive metal can take up most or all of the contact, as that may be only 11 Å thick", "the search is short and can miss the lowest arrangement, and the barriers have no image lowering or band bending", "the k-mesh is shifted to leave out the zone's centre, so states at a band's very edge aren't sampled; a negative barrier means that the Fermi level lies in the band, and its size is rough", "VASP supplied the band edges' small steps from the k-mesh to the true extrema, and the spin–orbit shift", "in choosing the cells, any more or less N than a stoichiometric face has was priced at whichever end of the semiconductor's range of chemical potentials favours it least"], "electron_barrier_eV": 2.67, "hole_barrier_eV": 3.11, "hse06_band_gap_eV": 5.78, "interface_energy_J_per_m2": 2.7, "interface_energy_with_no_reservoir_J_per_m2": 3.49, "values_are": "means over the cells", "cells_without_a_result": 0, "barrier_standard_error_eV": 0.27, "barrier_standard_error_is": "from the 0.27 eV by which such a contact's cells usually scatter", "chemical_potentials_against_the_elements_eV": {"B": -1.32, "N": -1.32, "Sc": -0.55, "Cu": -0.27, "Ga": -0.55}, "cells": [{"contact_face": "(110)", "contact_strains_percent": [2.1, 2.1], "area_angstrom2": 27.7, "formula": "B39Cu10Ga8N39Sc9", "electron_barrier_eV": 2.67, "hole_barrier_eV": 3.11, "interface_energy_J_per_m2": 2.7, "k_mesh": [6, 4, 1], "largest_force_eV_per_angstrom": 0.315, "relaxation_settled": true, "thickest_mixed_layer_angstrom": 0.0, "contact_atoms": 27, "contact_atoms_over_3.6_angstrom_from_the_semiconductors": 20, "structure_from_the_learned_potential": {"lattice_angstrom": [[2.555, 3.613, 0.0], [-5.11, 3.613, 0.0], [3.158, -1.029, 33.234]], "species": ["Sc", "Ga", "Cu", "Cu", "Ga", "Ga", "Sc", "Sc", "N", "N", "N", "B", "B", "B", "N", "B", "N", "B", "N", "B", "N", "N", "N", "B", "B", "B", "N", "N", "B", "B", "B", "N", "N", "N", "N", "B", "B", "B", "N", "N", "N", "B", "B", "B", "N", "N", "N", "B", "B", "B", "N", "N", "N", "B", "B", "B", "N", "N", "N", "B", "B", "B", "N", "N", "N", "B", "B", "B", "B", "B", "N", "B", "N", "N", "B", "N", "B", "B", "N", "N", "B", "B", "B", "N", "N", "N", "Sc", "Sc", "Ga", "Cu", "Ga", "Sc", "Cu", "Sc", "Cu", "Cu", "Ga", "Sc", "Cu", "Cu", "Ga", "Sc", "Cu", "Cu", "Ga"], "cartesian_positions_angstrom": [[-1.325, 5.256, -13.34], [1.09, 3.556, -13.107], [-4.106, 4.464, -13.058], [-1.026, 2.356, -12.534], [-2.632, 3.527, -11.268], [-2.524, 6.269, -11.071], [-0.232, 4.557, -10.269], [0.263, 1.59, -10.122], [-1.261, 0.866, -8.336], [-1.258, 4.474, -8.301], [-3.85, 4.458, -8.291], [0.01, 3.598, -8.228], [-2.541, 3.772, -8.151], [-0.01, 0.111, -8.097], [-2.548, 2.695, -7.082], [-1.256, 5.405, -7.046], [-2.558, 6.279, -7.052], [-1.278, 1.802, -7.043], [0.003, 2.676, -7.015], [1.266, 1.797, -7.0], [-1.284, 0.898, -5.758], [-1.272, 4.509, -5.753], [-3.83, 4.503, -5.74], [-2.548, 3.612, -5.73], [0.001, 3.602, -5.73], [-0.005, -0.0, -5.716], [-2.549, 2.704, -4.481], [-2.553, 6.316, -4.475], [-1.274, 1.801, -4.462], [-1.271, 5.416, -4.466], [1.281, 1.802, -4.452], [0.002, 2.701, -4.472], [-1.278, 4.517, -3.194], [-3.832, 4.517, -3.194], [-1.278, 0.903, -3.194], [-2.555, 3.613, -3.194], [-5.11, 3.613, -3.194], [0.0, 3.613, -3.194], [-2.555, 2.71, -1.916], [-2.555, 6.323, -1.916], [0.0, 2.71, -1.916], [-1.278, 5.42, -1.916], [1.278, 1.807, -1.916], [-1.278, 1.807, -1.916], [-1.278, 4.517, -0.639], [-3.832, 4.517, -0.639], [-1.278, 0.903, -0.639], [-2.555, 3.613, -0.639], [0.0, 0.0, -0.639], [0.0, 3.613, -0.639], [-2.555, 2.71, 0.639], [-2.555, 6.323, 0.639], [0.0, 2.71, 0.639], [-1.278, 5.42, 0.639], [-3.832, 5.42, 0.639], [-1.278, 1.807, 0.639], [-1.278, 4.517, 1.916], [-3.832, 4.517, 1.916], [-1.278, 0.903, 1.916], [-2.555, 3.613, 1.916], [-5.11, 3.613, 1.916], [0.0, 3.613, 1.916], [-2.555, 2.71, 3.194], [-2.555, 6.323, 3.194], [0.0, 2.71, 3.194], [-1.278, 5.42, 3.194], [1.278, 1.807, 3.194], [-1.278, 1.807, 3.194], [0.002, 0.004, 4.443], [-0.002, 3.615, 4.449], [-1.276, 0.896, 4.464], [-2.555, 3.611, 4.456], [-3.833, 4.515, 4.477], [-1.28, 4.512, 4.486], [-1.29, 1.803, 5.721], [-2.552, 2.681, 5.741], [-3.828, 5.407, 5.771], [-1.271, 5.41, 5.773], [-0.008, 2.676, 5.777], [-2.553, 6.3, 5.793], [0.005, 0.177, 6.819], [-0.007, 3.69, 6.892], [-2.542, 3.62, 6.962], [1.268, 4.467, 6.992], [-3.824, 4.461, 7.03], [-1.263, 4.497, 7.068], [-2.238, 1.656, 8.782], [-2.863, 4.676, 9.012], [0.186, 2.685, 9.728], [-1.378, 3.782, 11.117], [-3.598, 2.643, 11.391], [-1.009, 0.832, 11.525], [-3.522, 5.32, 11.594], [-2.214, 4.385, 13.651], [-2.291, 1.732, 13.64], [-4.75, 3.465, 13.582], [0.308, 2.603, 13.663], [-0.969, 0.796, 15.745], [-3.51, 5.304, 15.822], [-0.961, 3.5, 15.849], [-3.49, 2.58, 15.744], [-2.253, 4.424, 18.037], [-2.259, 1.725, 17.924], [-4.699, 3.442, 17.724], [0.314, 2.604, 17.926]]}, "structure_relaxed_in_r2scan": {"lattice_angstrom": [[2.555, 3.613, 0.0], [-5.11, 3.613, 0.0], [3.107, -0.939, 33.162]], "species": ["Sc", "Ga", "Cu", "Cu", "Ga", "Ga", "Sc", "Sc", "N", "N", "N", "B", "B", "B", "N", "B", "N", "B", "N", "B", "N", "N", "N", "B", "B", "B", "N", "N", "B", "B", "B", "N", "N", "N", "N", "B", "B", "B", "N", "N", "N", "B", "B", "B", "N", "N", "N", "B", "B", "B", "N", "N", "N", "B", "B", "B", "N", "N", "N", "B", "B", "B", "N", "N", "N", "B", "B", "B", "B", "B", "N", "B", "N", "N", "B", "N", "B", "B", "N", "N", "B", "B", "B", "N", "N", "N", "Sc", "Sc", "Ga", "Cu", "Ga", "Sc", "Cu", "Sc", "Cu", "Cu", "Ga", "Sc", "Cu", "Cu", "Ga", "Sc", "Cu", "Cu", "Ga"], "cartesian_positions_angstrom": [[-1.344, 5.299, -13.329], [1.052, 3.59, -13.149], [-4.154, 4.545, -12.961], [-1.065, 2.384, -12.444], [-2.668, 3.6, -11.198], [-2.57, 6.364, -11.055], [-0.3, 4.648, -10.222], [0.256, 1.665, -10.022], [-1.261, 0.876, -8.305], [-1.257, 4.502, -8.268], [-3.858, 4.474, -8.258], [0.005, 3.593, -8.26], [-2.538, 3.763, -8.22], [-0.014, 0.11, -8.092], [-2.548, 2.71, -7.072], [-1.255, 5.418, -7.058], [-2.558, 6.295, -7.032], [-1.278, 1.815, -7.058], [0.003, 2.69, -7.006], [1.264, 1.806, -7.012], [-1.277, 0.899, -5.753], [-1.269, 4.518, -5.744], [-3.833, 4.504, -5.735], [-2.544, 3.618, -5.748], [0.002, 3.61, -5.739], [-0.004, -0.004, -5.718], [-2.55, 2.707, -4.475], [-2.559, 6.313, -4.461], [-1.277, 1.801, -4.477], [-1.274, 5.418, -4.475], [1.274, 1.8, -4.467], [-0.0, 2.703, -4.463], [-1.278, 4.517, -3.194], [-3.832, 4.517, -3.194], [-1.278, 0.903, -3.194], [-2.555, 3.613, -3.194], [-5.11, 3.613, -3.194], [0.0, 3.613, -3.194], [-2.555, 2.71, -1.916], [-2.555, 6.323, -1.916], [0.0, 2.71, -1.916], [-1.278, 5.42, -1.916], [1.278, 1.807, -1.916], [-1.278, 1.807, -1.916], [-1.278, 4.517, -0.639], [-3.832, 4.517, -0.639], [-1.278, 0.903, -0.639], [-2.555, 3.613, -0.639], [0.0, 0.0, -0.639], [0.0, 3.613, -0.639], [-2.555, 2.71, 0.639], [-2.555, 6.323, 0.639], [0.0, 2.71, 0.639], [-1.278, 5.42, 0.639], [-3.832, 5.42, 0.639], [-1.278, 1.807, 0.639], [-1.278, 4.517, 1.916], [-3.832, 4.517, 1.916], [-1.278, 0.903, 1.916], [-2.555, 3.613, 1.916], [-5.11, 3.613, 1.916], [0.0, 3.613, 1.916], [-2.555, 2.71, 3.194], [-2.555, 6.323, 3.194], [0.0, 2.71, 3.194], [-1.278, 5.42, 3.194], [1.278, 1.807, 3.194], [-1.278, 1.807, 3.194], [0.002, 0.014, 4.448], [-0.008, 3.62, 4.463], [-1.281, 0.902, 4.455], [-2.55, 3.614, 4.474], [-3.828, 4.521, 4.467], [-1.279, 4.52, 4.477], [-1.287, 1.816, 5.737], [-2.55, 2.695, 5.746], [-3.827, 5.429, 5.775], [-1.266, 5.42, 5.79], [-0.004, 2.693, 5.76], [-2.55, 6.319, 5.778], [0.009, 0.2, 6.797], [-0.007, 3.67, 6.93], [-2.547, 3.607, 7.015], [1.277, 4.474, 6.97], [-3.828, 4.49, 6.992], [-1.264, 4.511, 7.044], [-2.234, 1.724, 8.706], [-2.953, 4.745, 8.976], [0.142, 2.763, 9.654], [-1.418, 3.874, 11.024], [-3.618, 2.707, 11.394], [-1.014, 0.914, 11.417], [-3.542, 5.399, 11.55], [-2.263, 4.436, 13.585], [-2.313, 1.758, 13.558], [-4.838, 3.537, 13.535], [0.271, 2.66, 13.628], [-1.022, 0.865, 15.697], [-3.539, 5.352, 15.753], [-1.037, 3.585, 15.824], [-3.55, 2.644, 15.662], [-2.31, 4.51, 18.009], [-2.322, 1.806, 17.835], [-4.744, 3.522, 17.678], [0.242, 2.699, 17.857]]}}], "notes_on_the_results": {"notes": ["the search could add or remove atoms at the chemical potentials given, as if from a reservoir, and the interface energy includes what that gained; had the two crystals been their only source, with pure elements left over, the same cells would give 3.49 J/m², or less if those elements reacted in turn"]}, "run_times": ["structure search with the learned potential PET-MAD (105 atoms): 931 s on 16 vCPUs (AMD EPYC).", "r²SCAN relaxation in our DFT code (105 atoms): 169 s on 16 vCPUs (Intel Xeon).", "r²SCAN single point in our DFT code (105 atoms): 356 s on 16 vCPUs (Intel Xeon)."]}